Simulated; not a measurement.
{"formula": "Sr2Ni16Al", "space_group": "R3m", "property": "electric field gradients and quadrupole couplings", "method": {"name": "r²SCAN", "program": "our DFT code", "known_error": "In our tests on 74 crystals, none a known magnet or with a U, 83 quadrupole couplings lay typically 10% from the measured ones, but small ones can be far off, and in four salts with nearly degenerate d orbitals Fe's Mössbauer splittings were mostly 1.6 to 3 times too large."}, "notes": ["The gradients are for atoms at rest. Vzz is the tensor's principal value of largest size. A coupling is the size of eQVzz/h, for the isotope's tabulated quadrupole moment Q (Stone, IAEA, INDC(NDS)-0833, 2021). A site's number counts its element's sites in the structure's order.", "The gradients are those of the magnetic state, whose order, uneven filling of the orbitals or slight distortion can give a site a gradient or an asymmetry that the structure's symmetry forbids. Where it makes a site's atoms differ, the largest is given. An NQR line leaves out the hyperfine field of that order, which would split it.", "The remaining notes are on the crystal's structure and ground state.", "r²SCAN can give a metal moments that are too large, or that the real one lacks, and can choose the wrong order."], "caution": "Some of these results are doubtful; see the notes after them.", "values": {"sites": {"Sr1": {"Vzz_1e21_V_per_m2": 4.8, "asymmetry": 0.0, "isotope": "87Sr", "quadrupole_coupling_size_MHz": 35.4, "highest_NQR_line_MHz": 5.9}, "Sr2": {"Vzz_1e21_V_per_m2": 4.2, "asymmetry": 0.0, "isotope": "87Sr", "quadrupole_coupling_size_MHz": 31.0, "highest_NQR_line_MHz": 5.16}, "Ni1": {"Vzz_1e21_V_per_m2": 1.74, "asymmetry": 0.0, "isotope": "61Ni", "quadrupole_coupling_size_MHz": 6.83, "highest_NQR_line_MHz": 3.41}, "Ni2": {"Vzz_1e21_V_per_m2": -1.58, "asymmetry": 0.45, "isotope": "61Ni", "quadrupole_coupling_size_MHz": 6.2, "highest_NQR_line_MHz": 3.2}, "Ni3": {"Vzz_1e21_V_per_m2": -0.52, "asymmetry": 0.34, "isotope": "61Ni", "quadrupole_coupling_size_MHz": 2.03, "highest_NQR_line_MHz": 1.04}, "Ni4": {"Vzz_1e21_V_per_m2": 1.61, "asymmetry": 0.56, "isotope": "61Ni", "quadrupole_coupling_size_MHz": 6.29, "highest_NQR_line_MHz": 3.3}, "Ni5": {"Vzz_1e21_V_per_m2": 1.22, "asymmetry": 0.73, "isotope": "61Ni", "quadrupole_coupling_size_MHz": 4.76, "highest_NQR_line_MHz": 2.59}, "Al": {"Vzz_1e21_V_per_m2": 0.25, "asymmetry": 0.0, "Vzz_axis": "along c (towards a neighbouring Ni)", "isotope": "27Al", "quadrupole_coupling_size_MHz": 0.877, "highest_NQR_line_MHz": 0.263}}}, "structure": {"cell": {"a": 8.384, "c": 12.117}, "sites": [["Sr", "3a", 0, 0, 0], ["Sr", "3a", 0, 0, 0.3052], ["Ni", "3a", 0, 0, 0.5522], ["Ni", "9b", 0.1614, 0.8386, 0.8261], ["Ni", "9b", 0.1672, 0.8328, 0.4833], ["Ni", "9b", 0.1714, 0.8286, 0.1391], ["Ni", "18c", -0.0004, 0.2859, 0.649], ["Al", "3a", 0, 0, 0.7426]], "relaxed_in": "r²SCAN", "starting_structure": "a calculated one from the Alexandria database"}, "ground_state": {"method": "r²SCAN", "program": "our DFT code", "energy_above_hull_meV_per_atom": 52, "magnetic_order": "ferromagnetic"}, "notes_on_the_results": {"notes": ["By Löwdin's projections, Al's p orbital along the axis of Vzz holds 0.81 electrons, and the two across it 0.88 each on average. These counts move charge from anions to cations, so they compare only between sites with like neighbours, and to about 0.03 electron. In our tests an imbalance of under 0.2 electron followed the gradient poorly.", "The gradient at Ni1, Ni2, Ni3, Ni4 and Ni5 is less sure than the known error says. In our repeats of gradients over 0.3 × 10²¹ V/m² that passed our other checks, our DFT code's and VASP's sizes differed by over a quarter at 17 of 48 sites of Ni and 12 of 44 of Ir, against 4% of all others.", "At Sr1, Sr2, Ni1, Ni2, Ni3, Ni4 and Ni5, a coarser mesh of k-points may change the gradient by up to a quarter, or by 0.04 × 10²¹ V/m² where it is small."]}, "run_times": {"this_property": ["Our DFT code, r²SCAN single point with electric field gradients, 2 runs (19 atoms, spin-polarised): 3.4 min (400 k-points) and 5.1 min (864 k-points) on 16 vCPUs (Intel Xeon).", "Our DFT code, r²SCAN single point (19 atoms, 400 k-points, spin-polarised): 2.8 min on 16 vCPUs (Intel Xeon).", "Together these used 3.0 vCPU-hours."]}}